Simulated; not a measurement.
{"formula": "Sc3TaO7", "space_group": "C222_1", "property": "Seebeck coefficient against doping and temperature", "of": {"carriers": "holes"}, "method": {"name": "Boltzmann equation at a constant relaxation time, on r²SCAN's bands with spin–orbit coupling", "program": "The DFT code and BoltzTraP2 26.3.1", "known_error": "In our only tests with gaps over 1 eV in r²SCAN, on three oxides and TiCoSb, whose gaps reach 2.2 eV, it fell short of all 14 measured coefficients, typically by a third."}, "notes": ["BoltzTraP2 interpolated the bands from 90 k-points that symmetry leaves distinct, and misses further points near the edges by about 2 meV.", "Each mass is that of one parabolic band with as many holes and the same conductivity or Seebeck coefficient.", "The values without an axis are for grains of all orientations side by side.", "While one sign of carrier conducts, the coefficient depends on how the relaxation time changes with energy, and not on its length. The second set of values has scattering in proportion to the density of states, which in doped crystals missed measurements by more, nearly always falling short, and sometimes had the wrong sign.", "Doping only moves the Fermi level in the static crystal's bands, which is crude at 10²¹ per cm³. Phonon drag and polarons are left out, and whether the crystal can be so doped or so heated isn't calculated.", "The remaining notes are on the crystal's structure and ground state.", "In a wide-gap oxide of Ti, V, Nb, Ta, Mo or W, the gap in r²SCAN is typically 0 to 15% below the measured edge of absorption, by our tests."], "caution": "Some of these results are doubtful; see the notes after them.", "structure": {"cell": {"a": 7.227, "b": 10.016, "c": 7.079}, "sites": [["Sc", "4a", 0.0466, 0, 0], ["Sc", "8c", 0.2302, 0.2649, 0.2396], ["Ta", "4a", 0.5034, 0, 0], ["O", "4b", 0, 0.1453, 0.25], ["O", "4b", 0, 0.417, 0.25], ["O", "4b", 0, 0.8743, 0.25], ["O", "8c", 0.1805, 0.367, 0.943], ["O", "8c", 0.2148, 0.3749, 0.5269]], "relaxed_in": "r²SCAN", "starting_structure": "a guess, made by putting other elements into another crystal's structure, and relaxing or resizing it with learned potentials"}, "values": {"net_doping_per_cm3": [1e+18, 1e+19, 1e+20, 1e+21], "seebeck_coefficient_microvolt_per_K": {"300 K": [641, 444, 259, 107], "600 K": [741, 543, 346, 157], "900 K": [788, 589, 391, 197]}, "seebeck_coefficient_with_scattering_by_density_of_states_microvolt_per_K": {"300 K": [536, 339, 156, 50], "600 K": [656, 458, 264, 94], "900 K": [720, 522, 324, 137]}, "seebeck_coefficient_by_axis_microvolt_per_K": {"a": {"300 K": [601, 404, 216, 69], "600 K": [715, 517, 322, 150], "900 K": [793, 594, 398, 216]}, "b": {"300 K": [683, 486, 297, 121], "600 K": [754, 556, 358, 158], "900 K": [782, 584, 385, 185]}, "c": {"300 K": [636, 439, 254, 109], "600 K": [743, 545, 348, 162], "900 K": [792, 594, 396, 203]}}, "conductivity_over_relaxation_time_1e18_per_ohm_m_s": {"300 K": [0.012, 0.12, 1.2, 10], "600 K": [0.0088, 0.088, 0.86, 7.5], "900 K": [0.0063, 0.063, 0.62, 5.5]}, "conductivity_over_relaxation_time_by_axis_1e18_per_ohm_m_s": {"a": {"300 K": [0.013, 0.13, 1.1, 6.5], "600 K": [0.0067, 0.067, 0.65, 4.8], "900 K": [0.0046, 0.046, 0.45, 3.9]}, "b": {"300 K": [0.013, 0.13, 1.4, 16], "600 K": [0.012, 0.12, 1.2, 11], "900 K": [0.0091, 0.091, 0.9, 8.1]}, "c": {"300 K": [0.01, 0.1, 0.96, 8.0], "600 K": [0.0072, 0.072, 0.71, 6.1], "900 K": [0.0053, 0.053, 0.52, 4.7]}}, "fermi_level_below_the_valence_band_top_eV": {"300 K": [-0.12, -0.06, 0.01, 0.1], "600 K": [-0.32, -0.2, -0.08, 0.06], "900 K": [-0.54, -0.36, -0.18, 0.01]}, "conductivity_mass_in_electron_masses": {"300 K": [2.3, 2.4, 2.4, 2.8], "600 K": [3.2, 3.2, 3.3, 3.8], "900 K": [4.5, 4.5, 4.5, 5.1]}, "seebeck_mass_in_electron_masses": {"300 K": [3.1, 3.2, 3.4, 3.9], "600 K": [3.4, 3.4, 3.4, 3.3], "900 K": [3.2, 3.3, 3.2, 3.1]}, "highest_power_factor_over_relaxation_time_1e10_W_per_m_K2_s": {"300 K": 12, "600 K": 19, "900 K": 22}, "doping_at_that_power_factor_per_cm3": {"300 K": 6e+20, "600 K": 7e+20, "900 K": 1e+21}, "seebeck_coefficient_at_that_power_factor_microvolt_per_K": {"300 K": 141, "600 K": 182, "900 K": 197}, "gap_of_these_bands_eV": 3.94}, "ground_state": {"method": "r²SCAN", "program": "dft", "energy_above_hull_meV_per_atom": 95, "magnetic_order": "none"}, "notes_on_the_results": {"notes": ["The bands have a gap of 3.94 eV, against a gap of 3.97 eV without spin–orbit coupling.", "Within 0.3 eV of their top, the valence bands have maxima at the zone-boundary point k = (0, 1, 0) (one valley), at a point near k = (0.37, 0, 0) (2 valleys, 0.06 eV lower), at Γ (one valley, 0.21 eV lower), at the zone-boundary point k = (0, 1, 0.5) (one valley, 0.22 eV lower) and further off at other points. Here k is in the reciprocal axes of the conventional cell. Valleys with a barrier of under 15 meV between them count as one.", "The highest power factor is sought among the dopings of 10¹⁷ to 10²¹ per cm³ that give the coefficient the carriers' own sign, and leave the Fermi level within 0.5 eV of the gap. At 900 K it is still rising at one of those limits.", "The remaining notes are on the crystal's structure and ground state.", "Learned potentials relaxed some other structures of this formula and put them higher, and DFT didn't calculate them, so one may still be lower."]}, "run_times": {"this_property": ["r²SCAN+SOC single point with band energies, 2 runs (22 atoms, 48 k-points): 34 s (bands at 36 k-points) and 50 s (bands at 90 k-points) on 16 vCPUs (AMD EPYC).", "BoltzTraP2, band interpolation and Boltzmann transport (22 atoms, 42 bands, 90 irreducible k-points): 11 s on 4 vCPUs (Intel Xeon).", "BoltzTraP2, band interpolation and search for valleys (22 atoms, 42 bands, 90 irreducible k-points): 2 s on 4 vCPUs (Intel Xeon).", "Together these used 23 vCPU-minutes."]}}